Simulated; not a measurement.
{"material": "Hf3Cu4Si2", "space_group": "P-62m (189)", "method": "Plane-wave PAW DFT in our DFT code, on a perfect, fully ordered crystal, which may really be disordered, or stable only at another pressure or temperature. The main method, r²SCAN, relaxed it at 0 K within its space group, and searched its primitive cell for a lower electronic or magnetic state. Its Fermi surface is in r²SCAN, PBEsol, LAK (the meta-GGA of Lebeda, Aschebrock and Kümmel), HSE06 and r²SCAN with spin–orbit coupling, all from that structure and any moments, with no further search. Spin–orbit coupling is left out unless it's named. The interpolated bands were cut into sheets at a row of energies, for a thermal mean at 295 K, and Chambers's formula was summed over the electrons' semiclassical orbits on them, without magnetic breakdown. Except in any section on phonons, the scattering isn't calculated. Every state is assumed to have either the same mean free path λ or the same relaxation time, whose size then cancels from the weak-field Hall coefficient. In r²SCAN with spin–orbit coupling the sheets are the program's coarser ones, since the run with the usual ones failed. The Hall tensors for assumed scattering in r²SCAN with spin–orbit coupling, at 295 K, and any bands' parts of them, come instead from further runs, in which our own code summed the weak-field limit of Chambers's formula over the sheets' triangles, with no orbits. Those sheets were cut at the usual accuracy.", "definitions": "The Hall tensor R is that of E = (R B) × J, and is negative for electrons. Its mean is a third of its trace. The Hall density is 1/|eR|, from that mean, and counts the carriers only for a single round pocket. ρλ is the resistivity times an equal path, and its mean is that of the mean conductivity. The Hall mobility is the size of the mean R over the mean resistivity, so in an anisotropic metal it mixes directions. It's left out where the anisotropy is extreme, or puts it above the mobility for every choice of axes. The ballistic conductance is per area of the named plane. x lies along a, y in the plane of a and b, and z at right angles to both.", "tests": "Our tests, as shares of a Hall tensor's largest component (or of 0.5e-10 m³/C, if that is more), for assumed scattering: in the main method, finer meshes and sheets moved about 4,000 metals' tensors at 0 K by a median 0.3%, about one in 100 by over 10%, and the worst by 56%. Our own sum over the triangles stands in for the orbits where the usual sheets failed, where ρλ differs over tenfold between directions, or where the tensors at 0 and 295 K lie very far apart. In PBEsol, VASP with BoltzTraP2 repeated 131 cells of up to 8 atoms within a median 2.5% for equal paths and 5% for equal times, though a tenth were over about 20% off, and the worst 73%. The finer settings moved the mean transverse magnetoresistance at 100 T nm by a median 0.3% of itself and up to 20%, where it's over 0.001%. HSE06's k-mesh is twice as coarse as the others', and neither it nor the phonons' meshes were tested.", "lab_check": "Our Hall coefficients missed their lab check, which was fixed beforehand for equal paths. In 15 nonmagnetic compounds at room temperature, two of them silicides and none an aluminide, the main method's differed from the measured ones by a median 59%, with one sign wrong, and 5 of 14 elements' signs were wrong too. For equal times the compounds' differed by 57%, with no sign wrong. With the phonons' own scattering they differed by 39%, with no sign wrong, in the 14 that gave a value. Most of the measurements are of films or were read off figures, and three doubtful ones were left out. Other studies of three of our worst misses, which we looked for only afterwards, differ from those used by up to tenfold and lie nearer to ours, so these figures may overstate our errors up to twofold.", "doubts": ["Some of these results are doubtful; see the notes after them."], "with_the_phonons'_scattering": "Its phonons weren't calculated, so its stability is unchecked too.", "Hall_coefficient_at_295_K_for_assumed_scattering_1e-10_m3_C": {"r²SCAN": {"equal_mean_free_paths": {"field along a": -5.77, "field along c": 6.36, "mean": -1.73}, "equal_relaxation_times": {"field along a": -2.39, "field along c": 5.67, "mean": 0.299}}, "PBEsol": {"equal_mean_free_paths": {"field along a": -6.82, "field along c": 4.77, "mean": -2.95}, "equal_relaxation_times": {"field along a": -3.25, "field along c": 4.06, "mean": -0.813}}, "LAK": {"equal_mean_free_paths": {"field along a": -4.61, "field along c": 8.34, "mean": -0.293}, "equal_relaxation_times": {"field along a": -1.9, "field along c": 7.33, "mean": 1.18}}, "HSE06": {"equal_mean_free_paths": {"field along a": -5.9, "field along c": 5.33, "mean": -2.15}, "equal_relaxation_times": {"field along a": -1.64, "field along c": 4.61, "mean": 0.444}}, "r²SCAN with spin–orbit coupling": {"equal_mean_free_paths": {"field along a": -5.57, "field along c": 7.04, "mean": -1.36}, "equal_relaxation_times": {"field along a": -2.32, "field along c": 5.94, "mean": 0.433}}}, "its_mean_for_equal_paths": {"sign": "All 5 methods with a value have it negative, though they share that assumption.", "range_across_methods_1e-10_m3_C": 2.66, "as_percent_of_their_mean_size": 160.0, "equal_times_give_the_opposite_sign_in": ["r²SCAN", "LAK", "HSE06", "r²SCAN with spin–orbit coupling"]}, "from_that_mean": {"PBEsol": {"sign": "as of electrons", "Hall_density_1e22_per_cm3": 2.11, "Hall_density_per_atom": 0.316, "Hall_mobility_for_each_nm_of_path_cm2_V_s": 1.07}}, "by_band_in_r²SCAN_for_equal_paths": {"about": "The bands near the Fermi level, upwards in energy, but for those with next to no part. Two that a screw axis sticks together on a face of the zone count as one.", "bands": [{"percent_of_the_conductivity": 0.0, "part_of_the_mean_Hall_coefficient_1e-10_m3_C": 0.043}, {"percent_of_the_conductivity": 13.6, "part_of_the_mean_Hall_coefficient_1e-10_m3_C": 2.35}, {"percent_of_the_conductivity": 27.8, "part_of_the_mean_Hall_coefficient_1e-10_m3_C": 3.38}, {"percent_of_the_conductivity": 56.6, "part_of_the_mean_Hall_coefficient_1e-10_m3_C": -5.93}, {"percent_of_the_conductivity": 2.0, "part_of_the_mean_Hall_coefficient_1e-10_m3_C": -1.57}]}, "magnetoresistance": {"about": "The rise of the resistivity in a field, in % and to no finer than 0.001, for equal paths. It depends only on the field times the path. A mean is over fields and currents along x, y and z. These values have no lab check.", "transverse_mean": {"r²SCAN": {"100 T nm": 2.4, "1000 T nm": 60.0}, "PBEsol": {"100 T nm": 2.4, "1000 T nm": 62.0}, "LAK": {"100 T nm": 2.3, "1000 T nm": 56.0}, "HSE06": {"100 T nm": 2.4, "1000 T nm": 63.0}, "r²SCAN with spin–orbit coupling": {"100 T nm": 2.1, "1000 T nm": 56.0}}, "longitudinal_mean": {"r²SCAN": {"100 T nm": 0.86, "1000 T nm": 15.0}, "PBEsol": {"100 T nm": 0.87, "1000 T nm": 14.0}, "LAK": {"100 T nm": 0.76, "1000 T nm": 14.0}, "HSE06": {"100 T nm": 0.92, "1000 T nm": 15.0}, "r²SCAN with spin–orbit coupling": {"100 T nm": 0.72, "1000 T nm": 13.0}}, "in_r²SCAN_at_100_T_nm": {"field along x": {"current along x": 0.9, "current along y": 1.9, "current along z": 3.5}, "field along y": {"current along x": 1.9, "current along y": 0.9, "current along z": 3.5}, "field along z": {"current along x": 1.7, "current along y": 1.7, "current along z": 0.79}}}, "Fermi_surface": {"r²SCAN": {"rho_lambda_1e-16_ohm_m2": {"along a": 27.6, "along c": 26.3, "mean": 27.1}, "mean_speed_1e5_m_s": 3.4, "ballistic_conductance_1e15_S_m2": {"(0001)": 0.269, "(10-10)": 0.268, "(11-20)": 0.262, "(10-11)": 0.282}}, "PBEsol": {"rho_lambda_1e-16_ohm_m2": {"along a": 27.8, "along c": 27.6, "mean": 27.7}, "mean_speed_1e5_m_s": 3.11, "ballistic_conductance_1e15_S_m2": {"(0001)": 0.26, "(10-10)": 0.265, "(11-20)": 0.259, "(10-11)": 0.274}}, "LAK": {"rho_lambda_1e-16_ohm_m2": {"along a": 27.2, "along c": 25.0, "mean": 26.4}, "mean_speed_1e5_m_s": 3.6, "ballistic_conductance_1e15_S_m2": {"(0001)": 0.279, "(10-10)": 0.27, "(11-20)": 0.266, "(10-11)": 0.291}}, "HSE06": {"rho_lambda_1e-16_ohm_m2": {"along a": 27.8, "along c": 26.7, "mean": 27.5}, "mean_speed_1e5_m_s": 4.0, "ballistic_conductance_1e15_S_m2": {"(0001)": 0.258, "(10-10)": 0.264, "(11-20)": 0.259, "(10-11)": 0.28}}, "r²SCAN with spin–orbit coupling": {"rho_lambda_1e-16_ohm_m2": {"along a": 28.2, "along c": 27.9, "mean": 28.1}, "mean_speed_1e5_m_s": 3.34, "ballistic_conductance_1e15_S_m2": {"(0001)": 0.254, "(10-10)": 0.261, "(11-20)": 0.256, "(10-11)": 0.271}}}, "at_0_K": {"Hall_coefficient_1e-10_m3_C": {"r²SCAN": {"equal_mean_free_paths": {"field along a": -3.79, "field along c": 10.7, "mean": 1.05}, "equal_relaxation_times": {"field along a": -1.71, "field along c": 6.33, "mean": 0.967}}}, "largest_change_of_a_component_with_finer_meshes_and_sheets_in_r²SCAN": {"equal_mean_free_paths": {"1e-10_m3_C": 0.003, "percent_of_the_largest_component": 0.0}, "equal_relaxation_times": {"1e-10_m3_C": 0.007, "percent_of_the_largest_component": 0.1}}}, "copper_calculated_likewise": {"Hall_coefficient_at_295_K_1e-10_m3_C": {"with_the_phonons'_scattering": {"r²SCAN": -0.399, "PBEsol": -0.389, "RPBE": -0.477}, "equal_mean_free_paths": {"r²SCAN": -0.357, "PBEsol": -0.358, "LAK": -0.35, "HSE06": -0.375}, "equal_relaxation_times": {"r²SCAN": -0.452, "PBEsol": -0.453, "LAK": -0.444, "HSE06": -0.472}}, "transverse_magnetoresistance_at_100_T_nm_percent": {"r²SCAN": 0.027, "PBEsol": 0.027, "LAK": 0.027, "HSE06": 0.028}}, "structure_in_r²SCAN": {"conventional_cell": {"lengths_A": [6.2626, 6.2626, 3.9587], "angles_deg": [90.0, 90.0, 120.0]}, "primitive_vectors_A": [[6.2626, 0.0, 0.0], [-3.1313, 5.4236, 0.0], [0.0, 0.0, 3.9587]], "fractional_sites": [["Hf", 0.4129, 0.0, 0.0], ["Hf", 0.0, 0.4129, 0.0], ["Hf", 0.5871, 0.5871, 0.0], ["Cu", 0.0, 0.0, 0.0], ["Cu", 0.7533, 0.0, 0.5], ["Cu", 0.0, 0.7533, 0.5], ["Cu", 0.2467, 0.2467, 0.5], ["Si", 0.3333, 0.6667, 0.5], ["Si", 0.6667, 0.3333, 0.5]]}, "notes_on_the_results": {"doubts": ["The mean Hall coefficient's sign depends on the scattering: r²SCAN's for equal paths is the opposite of that for equal times, and so may be wrong.", "In r²SCAN its bands' parts of the mean Hall coefficient for equal paths nearly cancel, so unequal scattering could change even its sign."]}, "run_times": ["r²SCAN relaxation of the crystal, with a search for lower electronic states, in our DFT code (9 atoms): 103 s on 32 vCPUs (AMD EPYC).", "r²SCAN Fermi sheets at 295 K, with their orbits in a magnetic field, in our DFT code (9 atoms): 254 s on 16 vCPUs (Intel Xeon).", "r²SCAN Fermi sheets at 0 K, with their orbits in a magnetic field, in our DFT code, 2 runs (9 atoms): 26 to 51 s each on 16 vCPUs (AMD EPYC).", "PBEsol Fermi sheets at 295 K, with their orbits in a magnetic field, in our DFT code (9 atoms): 79 s on 16 vCPUs (AMD EPYC 9R45).", "LAK Fermi sheets at 295 K, with their orbits in a magnetic field, in our DFT code (9 atoms): 393 s on 16 vCPUs (Intel Xeon).", "HSE06 Fermi sheets at 295 K, with their orbits in a magnetic field, in our DFT code (9 atoms): 145 s on 16 vCPUs (AMD EPYC).", "r²SCAN with spin–orbit coupling Fermi sheets at 295 K, with their orbits in a magnetic field, in our DFT code, in which at least one calculation stopped for want of memory: 131 s on 16 vCPUs (AMD EPYC).", "r²SCAN with spin–orbit coupling Fermi sheets at 295 K, with their orbits in a magnetic field, in our DFT code (9 atoms): 54 s on 16 vCPUs (AMD EPYC).", "r²SCAN with spin–orbit coupling Fermi sheets at 295 K, for the sum over their triangles, in our DFT code (9 atoms): 737 s on 16 vCPUs (Intel Xeon 6975P-C)."]}